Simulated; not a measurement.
{"formula": "K2LaPuO4", "space_group": "P2/m", "property": "relaxed structure and formation energy", "method": {"name": "r²SCAN", "program": "dft", "known_error": "On compounds of Pa to Cm in our tests, with or without rVV10, it missed over 50 measured formation enthalpies by 0.07 to 0.08 eV per atom and 147 volumes by 2.2% on average."}, "notes": ["A learned potential took the relaxation's first steps, and DFT finished it. No distortion of lower symmetry was looked for, except any that an order of spins or orbitals brings, so the crystal may be unstable against one.", "The values with spin–orbit coupling rest on a further run, with no atom moved and the spins started along c. All the others leave it out. With Pa to Cm we haven't tested the coupling's effect on the formation energy against measurement, and it can differ much between functionals and between programs.", "The hull is built from a list of measured and predicted phases of these elements, in the same method. Most of those were relaxed by a learned potential and then loosely by DFT, which in a few left the potential's cell as it was.", "In our tests the cohesive energies of Th to Cm missed by up to 1 eV per atom.", "The density takes Pu's mass number as 244.", "A label such as K1 counts that element's sites, in the structure's order.", "The formation energy is relative to bcc K, double hcp La, distorted δ-Pu (not its usual form, antiferromagnetic in r²SCAN, unlike the real metal) and O₂ molecules.", "Our list of phases has no other structure of this formula, so none was compared.", "A partly filled 5f shell has several states in r²SCAN, and a calculation can end in one that is up to 0.1 eV per atom above the lowest, with another gap and another ranking of the magnetic orders.", "The moments on plutonium are the spins alone, without the orbital moment, which opposes the spin and is usually as large or larger. The real moments on plutonium, and their order, may be quite different, or they may vanish. With five 5f electrons plutonium's real moment is about 1 μB at most, and with six it is zero, so a larger spin here doesn't mean a larger real moment.", "Plutonium has no stable isotope, so this crystal is radioactive.", "Its gap is called direct or indirect in the zone of the magnetic cell, which is twice as large as the crystal's primitive cell and folds its bands. r²SCAN puts the filled 5f levels of plutonium too high and the empty ones too low, so the real gap may be much wider than r²SCAN's, as it was by 1.5 to 2 eV in our tests of three dioxides.", "With spin–orbit coupling a gap in r²SCAN is usually too narrow, so it needn't be nearer the real one than the gap without.", "r²SCAN can choose the wrong magnetic order, or give one to a crystal that really has none."], "caution": "Some of these results are doubtful; see the notes after them.", "structure": {"cell": {"a": 6.307, "b": 3.671, "c": 6.552, "beta": 108.64}, "sites": [["K", "1a", 0, 0, 0], ["K", "1e", 0.5, 0.5, 0], ["La", "1f", 0, 0.5, 0.5], ["Pu", "1g", 0.5, 0, 0.5], ["O", "2m", 0.2374, 0, 0.6924], ["O", "2n", 0.277, 0.5, 0.3082]], "relaxed_in": "r²SCAN", "before_relaxation": {"source": "a calculated one from the Alexandria database", "space_group": "P2/m", "cell": {"a": 6.34, "b": 3.654, "c": 6.633, "beta": 108.7}, "sites": [["K", "1a", 0, 0, 0], ["K", "1e", 0.5, 0.5, 0], ["La", "1f", 0, 0.5, 0.5], ["Pu", "1g", 0.5, 0, 0.5], ["O", "2m", 0.2383, 0, 0.691], ["O", "2n", 0.2809, 0.5, 0.3126]]}}, "values": {"formation_energy_eV_per_atom": -2.789, "energy_above_hull_meV_per_atom": 3, "cohesive_energy_eV_per_atom": 5.32, "band_gap_eV": 0.98, "gap_is_direct": false, "least_direct_gap_eV": 1.03, "density_g_per_cm3": 6.07, "volume_Å3_per_atom": 17.96, "magnetic_order": "antiferromagnetic", "kind_of_order_is_decided_in_this_method": false, "net_moment_μB_per_formula_unit": 0.0, "formation_energy_with_spin_orbit_eV_per_atom": -2.781, "band_gap_with_spin_orbit_eV": 0.81, "dimensions_of_bonding": 3, "is_polar": false, "nearest_neighbours_Å": {"Pu–O": 2.38, "La–O": 2.45, "K–O": 2.81}, "neighbours": {"K1": "6 O at 2.87 Å [KO₆ octahedron, angles 79 to 101°]", "K2": "6 O (2 at 2.81 and 4 at 2.84 Å) [KO₆ octahedron, angles 79 to 101°]", "La": "6 O (4 at 2.45 and 2 at 2.46 Å) [LaO₆ octahedron, angles 81 to 99°]", "Pu": "6 O (2 at 2.38 and 4 at 2.41 Å) [PuO₆ octahedron, angles 81 to 99°]", "O1": "1 Pu at 2.38 Å, 2 La at 2.45 Å and 3 K (2 at 2.84 and 1 at 2.87 Å)", "O2": "2 Pu at 2.41 Å, 1 La at 2.46 Å and 3 K (1 at 2.81 and 2 at 2.87 Å)"}, "shortest_distances_of_other_pairs_Å": {"K–K": 3.65, "La–Pu": 3.65, "La–La": 3.67, "Pu–Pu": 3.67, "K–La": 3.75, "K–Pu": 3.75}, "lowest_mixture_of_other_formulas": [{"formula": "KLaO2", "space_group": "R-3m", "share_of_atoms": 0.5, "formation_energy_eV_per_atom": -2.865, "structure_is_from": "the Materials Project"}, {"formula": "KPuO2", "space_group": "R-3m", "share_of_atoms": 0.5, "formation_energy_eV_per_atom": -2.72, "structure_is_from": "Alexandria"}], "energy_above_that_mixture_meV_per_atom": 3}, "notes_on_the_results": {"notes": ["Through its 6 O, La shares edges with 2 La and 4 Pu. Through its 6 O, Pu shares edges with 4 La and 2 Pu. That count leaves out K.", "The magnetic order is undecided, since the lowest states are too close to rank with confidence.", "The gap depends on the order: in r²SCAN and on the same k-points, another state, with a net moment of 5.0 μB per formula unit, has a gap that is 0.31 eV narrower."]}, "run_times": {"relaxation_and_ground_state": ["The learned potential PET-OMat, first guess at the structure, which DFT may not use (8 atoms): 9 s on 4 vCPUs (AMD EPYC).", "r²SCAN single point, 6 runs (8 atoms, spin-polarised): from 32 s (140 k-points, light settings) to 82 s (250 k-points) on 4 vCPUs (Intel Xeon), summing to 4.3 min.", "r²SCAN single point, 10 runs (spin-polarised): from 10 s (8 atoms, 288 k-points) to 39 s (32 atoms, 32 k-points, light settings) on 16 vCPUs, summing to 3.1 min.", "r²SCAN relaxation (8 atoms, 140 k-points, spin-polarised, 6 steps): 26 s on 16 vCPUs (AMD EPYC).", "r²SCAN single point with band energies, 3 runs (16 atoms, spin-polarised): from 11 s (5×5×5 k-mesh, bands at 10 k-points) to 42 s (5×5×5 k-mesh, bands at 115 k-points) on 16 vCPUs, summing to 73 s.", "r²SCAN+SOC single point with band energies, 2 runs (16 atoms, 48 k-points): 1.9 min (bands at 11 k-points) and 7.1 min (with a search for the band edges over many further k-points) on 16 vCPUs (Intel Xeon).", "Together these used 4.0 vCPU-hours."]}}